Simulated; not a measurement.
{"reaction": "[Cu(H₂O)₆]²⁺ + F⁻ ⇌ [CuF(H₂O)₅]⁺ + H₂O", "what": "Binding of F⁻, to give Cu(II) with 1 × fluoride, at a net charge of +1", "ligand": {"name": "fluoride", "as_a_neutral_molecule": "HF", "SMILES_without_its_movable_protons,_and_with_its_donors_numbered": "[F-:1]"}, "about": "An equilibrium in water at 25 °C and infinite dilution, of the sort that decides what wet etches, cleans and polishes dissolve and keep in solution. A complex here has one central atom, and is given in its lowest form found, with whatever number of bound waters that has. Ions and ligands are crossed to fill series, so many of these species would really precipitate, polymerise or react further, or form too slowly to be seen, and none of that is considered.", "series": ["Binding of F⁻, to give M(II) with 1 × fluoride, at a net charge of +1", "Binding of L, with a charge of −1, to give Cu(II) with 1 × L, at a net charge of +1", "Binding of F⁻, to give Cu(II) with n × fluoride, at a net charge of +2 − n"], "method": {"solvent": "There are two models of the water, both inside a continuum. The fuller one gives each solute 12 explicit outer waters, beyond any that are bound to its centre. The other has no outer waters. The continuum has no hydrogen bonds, and hydrates small or highly charged ions too weakly, so without outer waters a reaction that neutralises charge is often too favourable by many powers of ten.", "structures": "The learned potential OrbMol-v2, with a cheap continuum and corrections from DFT, searched the number of bound waters, the donors, the protons' places, the shape and the conformation. The lowest forms were then relaxed in B3LYP-D4 by PySCF, in C-PCM water with SMD's radii, with def2-SVP on H to F, def2-TZVP on heavier atoms (less the main groups' f functions), and diffuse functions on N, chalcogens and halogens. They were ranked by their free energy in ωB97M-V, the main method, less 8 kJ/mol for each bound water, which is our estimate of its gain from outer waters. The lowest was given outer waters, as were any close second and any likely form with one or two more bound waters, which may last only among outer ones. The lowest of those was then taken, by that method and the potential's vibrations, or by DFT's own where those were in doubt. It's used in every method. The model with no outer waters uses the form from which that cluster was begun, which needn't be its own lowest. Except under its clusters, a species is described below as it is with no outer waters.", "outer_waters": "The learned potential searched about 250 arrangements of the outer waters on that form, and B3LYP-D4 relaxed the whole of the likeliest cluster in which the solute keeps its protons and ligands. Its vibrations are from one-sided differences of DFT's forces, less the potential's estimate of their anharmonic error. A solute X has the chemical potential of X(H₂O)₁₂, less that of (H₂O)₁₂ at a twelfth of the liquid's concentration. One minimum so stands for the liquid's many arrangements. Bound waters may come off as it relaxes, which leaves more than 12 outer ones, and those further ones are subtracted at water's own chemical potential. The solute's conformation isn't searched again among the waters, so it may keep an inner hydrogen bond that they would really open. A free ligand, or an ion with only water's ligands, usually has the mean of two or three independent searches. Any CCSD(T) value with outer waters is ωB97M-V's, plus what CCSD(T) changes in the reaction without them, in which each proton is for this counted as H₃O⁺ less H₂O. There is none if a species has another form among the waters.", "free_energies": "All methods share the terms for nuclear motion: a rigid rotor with B3LYP-D4's unscaled harmonic vibrations, from differences of its forces, with Grimme's free-rotor entropy for modes under about 100 cm⁻¹. Small imaginary wavenumbers, which waters' nearly free turns often give, count as real. The terms include the spin's multiplicity and the symmetry number, which for a complex and its clusters is that of its donors on the nearest ideal polyhedron, halved if it's chiral and its ligand isn't. A linear complex has the whole molecule's, if that is larger. Other forms, conformers and orbital degeneracy aren't counted. Solutes are at 1 mol/L, and water is the pure liquid.", "energies": "Final energies are single points by PySCF, in the def2-TZVPD basis with density fitting, in SMD's continuum of water at 25 °C, with SMD18's radii for Br and I and at least 2 Å for each metal. Elements past Kr have def2's scalar-relativistic core potentials, and there is no other relativity, no spin–orbit coupling and no counterpoise correction. The second continuum is C-PCM, with 1.2 times the van der Waals radii (1.32 Å for H, and at least 2.4 Å for metals) and no surface tensions. The values in a vacuum are on the same structures. There most ions with two or more negative charges don't bind their last electrons, which only the basis holds in. Open shells are unrestricted. Several fillings of the centre's open shell were tried where its levels lie close.", "water": "With outer waters, a water molecule's chemical potential is the step from (H₂O)₁₂ to (H₂O)₁₃, by the means of about 16 searches of each. Without them, it's that of one molecule in the continuum, at 55.34 mol/L.", "properties": "Charges, spins and Wiberg's bond orders are of ωB97M-V's orbitals in SMD, in intrinsic atomic orbitals that are built on the free atoms' Hartree–Fock orbitals. The frontier levels are that calculation's too, where the lowest empty one is often a diffuse state, and the dipole is about the centre of mass.", "tests": "Of 464 species that were searched again with twice the starts, 13 came out over 14 kJ/mol lower with outer waters, which is 2.5 powers of ten in a constant, and 13 as much higher. The largest fall was 25 kJ/mol. Of 925 searches of outer waters on ions that had several, 1 ended over 25 kJ/mol above their middle one, or the lower of two. Such a stray is left out, but wouldn't be noticed in a complex with a ligand, which nearly always has only one. In 189 reactions with no outer waters, ωB97M-V/def2-QZVPPD was 2.9 kJ/mol from the main method on average (4.2% of their free energies' mean size). In 189 reactions with no outer waters, ωB97M-V by Psi4 was 0.9 kJ/mol from the main method on average (1.3% of their free energies' mean size).", "runs": "The runs below include those on rival forms, whose warnings needn't apply to the forms that are used."}, "results": [{"model": "with 12 outer waters", "equation": "[Cu(H₂O)₆]²⁺ + F⁻ ⇌ [CuF(H₂O)₅]⁺ + H₂O", "known_error": "Against 553 binding constants that were measured, or follow from measured constants, ωB97M-V's values with 12 outer waters were 2.5 powers of ten off on average (50% of their mean size), with a mean error of +1.8. The other methods' average misses were: PBE0-D3(BJ) 3.3, r²SCAN-D4 2.9, CCSD(T) 2.5 (on 131). Between like-charged cases that differ only in the ion or the ligand, the 2741 changes were off by 67% of their measured mean size, and 92% of the 1754 of a power of ten or more had the right sign. Within one oxidation state, the 2708 changes were off by 67% of their measured mean size, and 92% of the 1736 of a power of ten or more had the right sign. The check of ωB97M-V, whose marks were 2 powers of ten, 50% and 85%, was missed. For the 270 with a ligand that we class, like this one, as binding by one donor, the mean error was +0.3, with a standard deviation of 1.9. For the 137 with this case's charges, the mean error was +1.3, with a standard deviation of 2.0. For the 59 with this ion, the mean error was +2.8, with a standard deviation of 2.0. For the 44 with this ligand, the mean error was +0.1, with a standard deviation of 1.5.", "scatter": "Independent searches of one solute's outer waters scatter by about 6 kJ/mol, which here is a standard deviation of about 1.3 in the value.", "log₁₀ K of binding": {"ωB97M-V": 2.8, "PBE0-D3(BJ)": 2.6, "r²SCAN-D4": 2.8}, "agreement": "The 3 methods agree in sign, and span 0.2, or 7% of ωB97M-V's value. They share the structures and the model of the water, whose errors aren't in that spread."}, {"model": "with no outer waters", "equation": "[Cu(H₂O)₆]²⁺ + F⁻ ⇌ [CuF(H₂O)₅]⁺ + H₂O", "known_error": "Against 553 binding constants that were measured, or follow from measured constants, ωB97M-V's values with no outer waters were 9.3 powers of ten off on average (185% of their mean size), with a mean error of +9.3. The other methods' average misses were: PBE0-D3(BJ) 10.0, r²SCAN-D4 10.1, LC-ωPBE-D3(BJ) 10.4, CCSD(T) 9.1 (on 188). Between like-charged cases that differ only in the ion or the ligand, the 2741 changes were off by 121% of their measured mean size, and 93% of the 1754 of a power of ten or more had the right sign. Within one oxidation state, the 2708 changes were off by 120% of their measured mean size, and 93% of the 1736 of a power of ten or more had the right sign. The check of ωB97M-V, whose marks were 2 powers of ten, 50% and 85%, was missed. For the 270 with a ligand that we class, like this one, as binding by one donor, the mean error was +6.9, with a standard deviation of 5.1. For the 137 with this case's charges, the mean error was +7.7, with a standard deviation of 4.2. For the 59 with this ion, the mean error was +9.6, with a standard deviation of 5.4. For the 44 with this ligand, the mean error was +14.4, with a standard deviation of 3.7.", "log₁₀ K of binding": {"ωB97M-V": 16.1, "PBE0-D3(BJ)": 16.0, "r²SCAN-D4": 17.6, "LC-ωPBE-D3(BJ)": 15.3}, "agreement": "The 4 methods agree in sign, and span 2.3, or 14% of ωB97M-V's value. They share the structures and the model of the water, whose errors aren't in that spread.", "in_another_continuum": {"ωB97M-V in C-PCM": 18.5}}], "free_energy's_parts_kJ_per_mol": {"ωB97M-V energy in a vacuum": -975.9, "ωB97M-V SMD solvation": 894.9, "B3LYP-D4 nuclear motion, with spin and symmetry": -10.9, "total with no outer waters": -91.9, "ωB97M-V change to the model with outer waters": 75.9, "total with 12 outer waters": -16.0}, "species": [{"species": "[Cu(H₂O)₆]²⁺", "spin": "doublet", "spins_tried": ["doublet"], "ωB97M-V_⟨S²⟩": 0.751, "coordination_number": 6, "shape": "octahedral", "bonds_to_the_centre": [{"donor": "H₂O", "B3LYP-D4_lengths_Å": [2.022, 2.025, 2.027, 2.028, 2.302, 2.309], "ωB97M-V_bond_orders": [0.18, 0.18, 0.18, 0.18, 0.07, 0.07]}], "ωB97M-V_charges_e": {"Cu": 1.49, "H₂O, on average": 0.09}, "ωB97M-V_spin_on_the_centre": 0.81, "most_positive_proton": {"on": "O", "ωB97M-V_charge_e": 0.442, "B3LYP-D4_bond_length_Å": 0.973}, "ωB97M-V_levels_eV": {"highest filled": -11.1, "lowest empty": -1.126}, "ωB97M-V_dipole_D": 3.8, "ωB97M-V_SMD_solvation_energy_kJ_per_mol": -919.8, "B3LYP-D4_zero_point_energy_kJ_per_mol": 385.2, "B3LYP-D4_symmetric_stretch_of_the_bonds_to_the_centre_cm⁻¹": 373, "symmetry_number": 24, "searched": {"relaxations by the learned potential": 264, "constitutions ranked by DFT": 8, "forms that DFT began to relax": 6}, "other_forms": [{"form": "[Cu(H₂O)₅]²⁺", "spin": "doublet", "shape": "square pyramidal", "donors": {"H₂O": 5}, "free_energy_above_it_with_no_outer_waters_kJ_per_mol": {"ωB97M-V": 5.5, "PBE0-D3(BJ)": 2.9, "r²SCAN-D4": 5.8, "LC-ωPBE-D3(BJ)": -0.2}}, {"form": "[Cu(H₂O)₄]²⁺", "spin": "doublet", "shape": "square planar", "donors": {"H₂O": 4}, "free_energy_above_it_with_no_outer_waters_kJ_per_mol": {"ωB97M-V": 33.1, "PBE0-D3(BJ)": 29.0, "r²SCAN-D4": 35.6, "LC-ωPBE-D3(BJ)": 23.6}}], "its_clusters_with_outer_waters": [{"hydrogen_bonds_given_to_the_outer_waters": 12, "hydrogen_bonds_taken_from_them": 5, "ωB97M-V_charge_on_them_e": 0.58, "B3LYP-D4_bonds_to_the_centre_Å": {"H₂O": [2.018, 2.023, 2.03, 2.035, 2.403, 2.435]}, "ωB97M-V_chemical_potential_less_that_with_no_outer_waters_kJ_per_mol": -25.5}, {"hydrogen_bonds_given_to_the_outer_waters": 12, "hydrogen_bonds_taken_from_them": 4, "ωB97M-V_charge_on_them_e": 0.6, "B3LYP-D4_bonds_to_the_centre_Å": {"H₂O": [1.963, 1.994, 2.066, 2.082, 2.33, 2.508]}, "ωB97M-V_chemical_potential_less_that_with_no_outer_waters_kJ_per_mol": -27.8}, {"hydrogen_bonds_given_to_the_outer_waters": 12, "hydrogen_bonds_taken_from_them": 4, "ωB97M-V_charge_on_them_e": 0.62, "B3LYP-D4_bonds_to_the_centre_Å": {"H₂O": [2.004, 2.019, 2.022, 2.033, 2.425, 2.428]}, "ωB97M-V_chemical_potential_less_that_with_no_outer_waters_kJ_per_mol": -25.9}]}, {"species": "F⁻", "spin": "singlet", "ωB97M-V_most_negative_donor's_charge_e": -1.0, "ωB97M-V_levels_eV": {"highest filled": -10.196, "lowest empty": 3.901}, "ωB97M-V_dipole_D": 0.0, "ωB97M-V_SMD_solvation_energy_kJ_per_mol": -358.7, "B3LYP-D4_zero_point_energy_kJ_per_mol": 0.0, "symmetry_number": 1, "its_clusters_with_outer_waters": [{"hydrogen_bonds_given_to_the_outer_waters": 0, "hydrogen_bonds_taken_from_them": 5, "ωB97M-V_charge_on_them_e": -0.36, "ωB97M-V_chemical_potential_less_that_with_no_outer_waters_kJ_per_mol": -73.5}, {"hydrogen_bonds_given_to_the_outer_waters": 0, "hydrogen_bonds_taken_from_them": 4, "ωB97M-V_charge_on_them_e": -0.35, "ωB97M-V_chemical_potential_less_that_with_no_outer_waters_kJ_per_mol": -68.4}, {"hydrogen_bonds_given_to_the_outer_waters": 0, "hydrogen_bonds_taken_from_them": 4, "ωB97M-V_charge_on_them_e": -0.33, "ωB97M-V_chemical_potential_less_that_with_no_outer_waters_kJ_per_mol": -70.5}]}, {"species": "[CuF(H₂O)₅]⁺", "spin": "doublet", "spins_tried": ["doublet"], "ωB97M-V_⟨S²⟩": 0.751, "coordination_number": 6, "shape": "octahedral", "opposite_each_other": ["F and H₂O", "H₂O and H₂O", "H₂O and H₂O"], "bonds_to_the_centre": [{"donor": "F", "B3LYP-D4_lengths_Å": [1.868], "ωB97M-V_bond_orders": [0.27]}, {"donor": "H₂O", "B3LYP-D4_lengths_Å": [2.019, 2.092, 2.093, 2.34, 2.341], "ωB97M-V_bond_orders": [0.16, 0.14, 0.14, 0.07, 0.07]}], "ωB97M-V_charges_e": {"Cu": 1.48, "F": -0.82, "H₂O, on average": 0.07}, "ωB97M-V_spin_on_the_centre": 0.8, "most_positive_proton": {"on": "O", "ωB97M-V_charge_e": 0.44, "B3LYP-D4_bond_length_Å": 0.972}, "ωB97M-V_levels_eV": {"highest filled": -10.78, "lowest empty": -0.503}, "ωB97M-V_dipole_D": 8.16, "ωB97M-V_SMD_solvation_energy_kJ_per_mol": -352.8, "B3LYP-D4_zero_point_energy_kJ_per_mol": 321.4, "symmetry_number": 4, "searched": {"relaxations by the learned potential": 264, "constitutions ranked by DFT": 14, "forms that DFT began to relax": 7}, "other_forms": [{"form": "[CuF(H₂O)₄]⁺", "spin": "doublet", "shape": "square pyramidal", "donors": {"F": 1, "H₂O": 4}, "free_energy_above_it_with_no_outer_waters_kJ_per_mol": {"ωB97M-V": 1.8, "PBE0-D3(BJ)": -1.1, "r²SCAN-D4": 2.1, "LC-ωPBE-D3(BJ)": -4.0}}, {"form": "[CuF(H₂O)₃]⁺", "spin": "doublet", "shape": "square planar", "donors": {"F": 1, "H₂O": 3}, "free_energy_above_it_with_no_outer_waters_kJ_per_mol": {"ωB97M-V": 12.8, "PBE0-D3(BJ)": 7.0, "r²SCAN-D4": 14.2, "LC-ωPBE-D3(BJ)": 1.8}}], "B3LYP-D4_harmonic_wavenumbers_cm⁻¹": "32i 66 71 80 94 99 105 111 120 125 134 142 150 158 173 198 242 306 314 334 365 388 396 466 470 492 503 586 611 654 1570 1572 1573 1576 1583 3736 3745 3745 3764 3764 3808 3819 3819 3839 3842", "B3LYP-D4_atoms_Å": "Cu 0.000 0.000 0.000; F -1.380 -0.158 -1.249; O 1.165 1.013 -1.411; O 0.985 -2.042 -0.587; O 1.529 0.166 1.309; O -0.657 2.083 0.839; O -1.208 -0.887 1.461; H 1.723 -0.649 1.802; H -0.630 2.765 0.149; H 0.391 -2.535 -1.175; H 0.818 0.859 -2.305; H -1.885 -1.446 1.045; H 1.121 -2.634 0.170; H -1.581 2.069 1.133; H -0.733 -1.473 2.074; H 1.354 0.844 1.984; H 2.089 0.712 -1.437", "its_clusters_with_outer_waters": [{"hydrogen_bonds_given_to_the_outer_waters": 10, "hydrogen_bonds_taken_from_them": 6, "ωB97M-V_charge_on_them_e": 0.3, "B3LYP-D4_bonds_to_the_centre_Å": {"F": [1.966], "H₂O": [1.991, 2.027, 2.038, 2.396, 2.483]}, "ωB97M-V_chemical_potential_less_that_with_no_outer_waters_kJ_per_mol": -30.3}], "the_first_cluster's_B3LYP-D4_atoms_Å": "Cu 0.000 0.000 0.000; F -1.681 0.099 -1.015; O 1.072 0.033 -1.719; O 0.046 -2.477 -0.160; O 1.727 -0.089 0.988; O 0.101 2.392 0.098; O -1.032 -0.158 1.750; H 1.876 -0.893 1.551; H -0.552 2.683 -0.579; H -0.706 -2.675 -0.755; H 0.555 -0.256 -2.521; H -2.011 -0.180 1.573; H -0.202 -2.762 0.744; H -0.274 2.618 0.973; H -0.801 -1.027 2.179; H 1.881 0.676 1.605; H 1.763 -0.663 -1.620; O 3.392 -0.034 4.214; H 3.065 0.732 3.689; H 4.355 0.075 4.251; O 4.110 -3.191 0.873; H 4.978 -2.760 0.841; H 3.629 -2.862 0.076; O -1.901 -2.276 -2.139; H -2.793 -2.628 -2.274; H -2.012 -1.387 -1.724; O -0.190 -0.970 -3.883; H -0.876 -1.521 -3.443; H -0.684 -0.334 -4.422; O 2.528 -2.298 -1.212; H 1.640 -2.528 -0.838; H 2.627 -2.847 -2.004; O -3.569 -0.134 0.847; H -4.046 0.689 1.030; H -3.075 0.030 0.012; O -0.493 2.317 2.836; H -0.776 1.393 2.645; H -1.090 2.655 3.518; O -1.691 2.587 -1.988; H -1.826 1.644 -1.735; H -2.551 3.013 -1.855; O 2.615 3.455 0.379; H 1.725 3.108 0.128; H 3.236 3.011 -0.220; O 2.394 -2.086 2.693; H 2.847 -1.437 3.285; H 3.088 -2.516 2.134; O 2.228 1.967 2.685; H 2.508 2.580 1.965; H 1.293 2.206 2.883; O -0.243 -2.569 2.604; H -0.613 -3.089 3.332; H 0.731 -2.489 2.770"}], "run_times": ["a search by a learned potential (OrbMol-v2, with a cheap continuum), with single points by B3LYP-D4 in C-PCM water in PySCF, 3 runs (3 to 19 atoms): 18 to 210 s each on 8 vCPUs (AMD EPYC).", "relaxation of the likeliest forms by B3LYP-D4 in C-PCM water, in PySCF, 3 runs (14 to 19 atoms): 111 to 597 s each on 8 vCPUs (AMD EPYC).", "a search by a learned potential (OrbMol-v2, with a cheap continuum), with single points and forces by B3LYP-D4 in C-PCM water in PySCF, 2 runs (17 to 19 atoms): 161 to 230 s each on 8 vCPUs (AMD EPYC).", "relaxation of the likeliest forms by B3LYP-D4 in C-PCM water, in PySCF (3 atoms): 17 s on 4 vCPUs (AMD EPYC).", "vibrations by B3LYP-D4 in C-PCM water, in PySCF, 2 runs (3 to 11 atoms): 5 to 295 s each on 4 vCPUs (AMD EPYC).", "def2-TZVPD single points in PySCF, in four functionals in SMD water, and in ωB97M-V also in C-PCM and a vacuum, 10 runs (1 to 19 atoms): 8 to 445 s each on 4 vCPUs (AMD EPYC, Intel Xeon).", "vibrations by B3LYP-D4 in C-PCM water, in PySCF, 5 runs (13 to 19 atoms): 98 to 415 s each on 16 vCPUs (AMD EPYC, Intel Xeon).", "a search of outer waters by a learned potential (OrbMol-v2, with a cheap continuum), 7 runs (37 to 55 atoms): 409 to 1,164 s each on 32 vCPUs (AMD EPYC, Intel Xeon).", "relaxation with outer waters by B3LYP-D4 in C-PCM water, in PySCF, 7 runs (37 to 55 atoms): 219 to 1,263 s each on 16 vCPUs (AMD EPYC).", "vibrations with outer waters by B3LYP-D4 in C-PCM water, in PySCF, 15 runs (37 to 55 atoms): 590 to 2,006 s each on 32 vCPUs (AMD EPYC, Intel Xeon).", "def2-TZVPD single points in PySCF, in three functionals in SMD water, 4 runs (53 to 55 atoms): 1,244 to 1,521 s each on 16 vCPUs (AMD EPYC).", "single point by B3LYP-D4 in C-PCM water, in PySCF (1 atoms): 10 s on 4 vCPUs (AMD EPYC).", "def2-TZVPD single points in PySCF, in three functionals in SMD water, 3 runs (37 atoms): 510 to 528 s each on 8 vCPUs (AMD EPYC)."]}